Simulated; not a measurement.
{"formula": "Bi2Mo3O12", "space_group": "Pccn", "property": "the electronic and static permittivities, Born charges and optical vibrations at Γ", "method": {"name": "the dielectric response, starting from the crystal as relaxed in revPBE", "program": "our DFT code", "run_in": "revPBE", "as_run": ["Our DFT code calculated the response to a field and the vibrations at Γ by perturbation theory in revPBE, for the relaxed crystal."], "by_quantity": ["birefringence: revPBE, of the electrons alone, at long wavelengths; in size", "refractive index: revPBE, of the electrons alone, at long wavelengths"], "in_general": "Perturbation theory gives the electronic permittivity and, except in most magnets, the Born charges. Where it can't take the ground state's functional, another stands in. Harmonic vibrations give the ions' part. Against measurements, r²SCAN's electronic permittivity was typically 5% off (HSE06's 2%), at worst 31% high or 66% low, and the top frequency 3%. Across 120 crystals, r²SCAN's static permittivity was typically 4% off below 20, and 21% above. Our DFT code gives the electrons' response and force constants. A repeat uses VASP. Our own scripts take slopes where runs give only forces or Berry phases, impose symmetry and sum rules, find the modes, and apply Gonze and Lee's formulas."}, "notes": ["Our DFT code calculated the response to a field and the vibrations at Γ by perturbation theory in revPBE, for the relaxed crystal."], "caution": "Some of these results are doubtful; see the notes after them.", "structure": {"cell": {"a": 7.893, "b": 14.963, "c": 13.527}, "sites": [["Bi", "8e", 0.0831, 0.1534, 0.2216], ["Mo", "4c", 0.25, 0.25, 0.4635], ["Mo", "8e", 0.1038, 0.6046, 0.8033], ["O", "8e", 0.0681, 0.5019, 0.7379], ["O", "8e", 0.0707, 0.1831, 0.7194], ["O", "8e", 0.1113, 0.5817, 0.9265], ["O", "8e", 0.1195, 0.1838, 0.0403], ["O", "8e", 0.124, 0.1792, 0.3847], ["O", "8e", 0.1939, 0.6529, 0.2671]], "relaxed_in": "revPBE", "starting_structure": "a calculated one from the Materials Project"}, "values": {"electronic_permittivity": 3.37, "static_permittivity": null, "refractive_index": 1.835, "birefringence": 0.103, "lowest_optical_vibration_at_Γ_in_cm⁻¹": 11, "highest_vibration_at_Γ_without_the_longitudinal_shift_in_cm⁻¹": 980, "highest_vibration_at_Γ_with_the_longitudinal_shift_in_cm⁻¹": 980}, "notes_on_the_results": {"notes": ["Electronic permittivity ε∞, with the ions held: 3.44 along a, 3.51 along b and 3.14 along c, with a mean of 3.37. Well below the gap and above the vibrations, the mean gives a refractive index of 1.835, and the birefringence is 0.103.", "Born charges in e, as means over directions, with their range over an element's sites: Bi +5.30, Mo +4.10 to +4.14, O −2.49 to −0.77.", "The static permittivity is too unsure to count as a result. A polar vibration, at 17 cm⁻¹, is too near zero to tell whether the crystal would distort, since for such a vibration a real frequency under 25 cm⁻¹ can't be told from an imaginary one. As calculated, the static permittivity would be 11.7 along a, 29.2 along b and 14.1 along c, with a mean of 18.4. The polar vibrations' mean frequency, weighted by what each adds and taken over inverse squares, is only roughly 43 cm⁻¹.", "Optical vibrations at Γ, without the longitudinal shift, run from 11 to 980 cm⁻¹, and number 201. The lowest one's kinetic energy is 43% Mo, 36% O and 21% Bi, and the highest one's 86% O and 14% Mo. With the field that a long polar wave brings, the highest frequency in any direction is 980 cm⁻¹."], "on_the_method": {"caveats": ["The static permittivity is too unsure to count as a result. A polar vibration, at 17 cm⁻¹, is too near zero to tell whether the crystal would distort, since for such a vibration a real frequency under 25 cm⁻¹ can't be told from an imaginary one."]}}, "run_times": {"this_calculation": ["Our DFT code, revPBE DFPT Γ-point phonons, permittivity and Born charges with their ground state (68 atoms, 12 k-points, further k-points of its own for the field's response): 8.1 min on 16 vCPUs (AMD EPYC)."]}}